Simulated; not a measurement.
{"what": "the O 1s and Zr 3d XPS lines at a defect", "defect": "interstitial H", "place": "0.6 Å into the amorphous Al₂O₃ from interface 1, amorphous ZrO₂ under amorphous Al₂O₃", "stack": "amorphous ZrO₂ on amorphous Al₂O₃", "series": ["XPS lines: interstitial H in a stack of amorphous ZrO₂ on amorphous Al₂O₃, by its depth at interface 1, amorphous ZrO₂ under amorphous Al₂O₃"], "model": "The clean cell has 250 atoms and is 11.0 × 11.0 Å in the plane. It repeats 12 Å of amorphous ZrO₂ and 11 Å of amorphous Al₂O₃, with no vacuum. The periodic stack has 12 Å of amorphous ZrO₂ and 11 Å of amorphous Al₂O₃, with two abrupt interfaces and no hydrogen. Both glasses were melted and quenched together, with walls to keep their cations from mixing, on the learned potential NEP89, and then annealed on the learned potential PET-MAD, while a restraint kept the layers from polarising along the normal. This one was chosen from 8 that r²SCAN relaxed, by their energies, gaps, built-in fields and odd coordinations. It was made with Hf, of which Zr then replaced all. r²SCAN aged it by keeping whichever of 294 local disturbances lowered it, and relaxed its atoms and its period at a fixed area. The glass rearranged a little on that replacement, with atoms moving by up to 1.3 Å. It is one model of many possible local structures.", "method": "XPS binding energies by ΔSCF in VASP 6.6.1, with plane waves to 420 eV and PAW potentials, in the screened hybrid HSE06, the meta-GGA r²SCAN and the GGA PBEsol, each self-consistent. A binding energy is the total energy with one core electron taken from one atom, less the ground state's, with the atoms held. The valence electrons relax about the hole. The hole is spherical and has no spin, and the other core electrons are frozen, so there are no multiplets, spin–orbit splittings, satellites or widths. The structures were relaxed beforehand in our DFT code's HSE06. The runs have the one k-point (¼, ¼, ¼). The electron leaves the cell, and the hole's periodic images are removed by this study's own solution of Komsa and Pasquarello's model, with the layers' calculated optical permittivities. That leaves a lone hole at its nearest interface, with the thick layer on each side going on for ever, and with any layer of under 8.5 Å between them as it is. No layer has free carriers. The defect has the lowest form that a search found near its site, from starts that were built by rule or proposed by learned potentials. It's named as it was built, and its bonds show what it became. Only a few of the added and near atoms have a hole. Most near ones were picked for a bond to an added atom or for the largest change of their potential in our DFT code, so they aren't typical. Each charge has the spin that a search for lower electronic states found in our DFT code, and keeps it with the hole. Of the charges that stayed at the defect, those given are up to three that HSE06 has lowest as the Fermi level crosses the gap of amorphous ZrO₂, with the one at its top, and the neutral one of a bare O vacancy. None under −4 was tried, and those over +4 only for some impurities and added protons. The defect's own images are removed by that model too, with static permittivities, and its cell is lined up with the clean stack at the far atoms. The PAW files are Al_GW, H, O and Zr_sv. VASP's warning from BRMIX comes once, as a charged cell's run starts from neutral atoms' densities, and is harmless there. Where mixing didn't settle, a run went on by direct minimisation, and any error from FEXCP is that first try's.", "known_errors": "Against measurements, this study's HSE06 values (r²SCAN's at metals) were off on average by 0.32 eV (28.4%) in 55 shifts of atoms at interfaces or defects (with the right sign in 50 of the 51 of 0.3 eV or more), 0.33 eV (12.1%) in 16 shifts between layers (with the right sign in 16 of the 16 of 0.3 eV or more) and 0.42 eV (42% of a typical shift of 1 eV) in 38 lines counted from another element's or from a metal's Fermi level. Our marks are 25% with nine right signs in ten for each of the first two groups, and 0.5 eV for the third. By those, the first misses. Without GeO₂'s values, whose miss led us to change Ge's PAW file, the first group was 0.29 eV (26.6%) off, and the first misses. 49 more measured values have no calculated one. A measured peak's assignment to a bonding is itself often inferred, and some were measured on another shell, as Ga's and Ge's 3d. Of the shifts in the first two groups, O's 12 were 0.50 eV (32.1%) off. As a test of the frozen core, HSE06's shifts between gas molecules were set against all-electron ΔSCF in PySCF: O 1s was, on average over 15 shifts, 0.02 eV (1%) off; Zr 3d was, in one shift, 0.09 eV (4%) too large. In r²SCAN, a cell of twice the area moved six shifts in three clean stacks by up to 0.04 eV (4% of a shift of 1 eV), and a 4 × 4 mesh of k-points by up to 0.01. A shift between two layers includes this model's interface dipole. Its error can only be judged from the band offsets, which have the functional's own error too. Over this study's defects the size checks average 0.02, 0.03 and 0.07 eV at charges 0, ±1 and ±2 (about 9, 3 and 6% of the initial-state changes), though far-reaching forms have none. At ±3 and ±4, where few have one, the correction for the defect's images averages 0.4 eV (25%). No higher charge has one, so those are the least sure. ", "conventions": "A shift is positive where the binding energy is higher, and counts from a layer's mean line in the clean stack: O 1s and Zr 3d from that of the amorphous ZrO₂. A mean line is that of the layer's regular inner atoms, with their mean initial state and the mean screening of up to three of them. A shift's initial-state part is that of the core's Kohn–Sham level in the ground state, and its final-state part is the rest, which comes from how the hole is screened. Each binding energy is calculated as a difference from the same line in a gas, and put on an absolute scale by the measured O 1s at 539.9 eV in H₂O (as given in Huang, J. Chem. Theory Comput., 20, 7990, 2024). A shift uses no measured value. The valence edge of amorphous ZrO₂ is its bulk's, at the layer's middle in the clean stack, in each functional's own bands, and a crystal's includes spin–orbit coupling. Its distance from this cell's last filled level is our DFT code's, with r²SCAN's for PBEsol. A measurement from the Fermi level is higher by that level's height over the edge. An IAO charge is an atom's charge in our DFT code's intrinsic atomic orbitals, in HSE06, without the hole. Atoms keep their numbers in the clean stack. A depth counts from the plane that divides two layers, which an interface's own atoms can lie on either side of. Interface 1 is amorphous ZrO₂ under amorphous Al₂O₃. Interface 2 is amorphous ZrO₂ over amorphous Al₂O₃. Added atoms follow the last. A change is an atom's binding energy with the defect, less its own in the clean stack. Places in Å count from the defect's centre, with z across the layers. A size check is what a cell of twice the area, relaxed again, would add to a line's initial-state part, going by the potential at that atom in our DFT code's HSE06. The values don't include it.", "mean_lines_of_the_clean_stack": [{"line": "Zr 3d", "layer": "amorphous ZrO₂", "inner_atoms": 21, "of_which_a_hole_counts_in_the_mean": 3, "shift_eV": "the zero", "Zr 3d binding energy from the valence edge of amorphous ZrO₂, less that of gaseous ZrF₄ from the vacuum, eV": {"HSE06": -11.94, "r²SCAN": -11.14, "PBEsol": -10.84}, "standard_deviation_of_their_initial_state_shifts_in_PBEsol_eV": 0.17, "slope_of_the_layer's_initial_state_shifts_along_z_in_PBEsol_eV_per_nm": -0.05, "part of the line that is screening by the other layers, in the continuum model, eV": 0.04}, {"line": "O 1s", "layer": "amorphous ZrO₂", "inner_atoms": 39, "of_which_a_hole_counts_in_the_mean": 3, "shift_eV": "the zero", "O 1s binding energy from the valence edge of amorphous ZrO₂, eV": {"HSE06": 527.23, "r²SCAN": 527.95, "PBEsol": 528.38}, "standard_deviation_of_their_initial_state_shifts_in_PBEsol_eV": 0.19, "slope_of_the_layer's_initial_state_shifts_along_z_in_PBEsol_eV_per_nm": -0.05, "part of the line that is screening by the other layers, in the continuum model, eV": 0.04}, {"line": "O 1s", "layer": "amorphous Al₂O₃", "inner_atoms": 39, "of_which_a_hole_counts_in_the_mean": 3, "shift_eV": {"HSE06": 0.86, "r²SCAN": 0.94, "PBEsol": 0.85}, "O 1s binding energy from the valence edge of amorphous ZrO₂, eV": {"HSE06": 528.09, "r²SCAN": 528.88, "PBEsol": 529.23}, "standard_deviation_of_their_initial_state_shifts_in_PBEsol_eV": 0.44, "slope_of_the_layer's_initial_state_shifts_along_z_in_PBEsol_eV_per_nm": -0.32, "part of the line that is screening by the other layers, in the continuum model, eV": -0.08}], "the_same_atoms_in_the_clean_stack": [{"atom": "O210", "place": "0.7 Å into the amorphous ZrO₂ from interface 1", "bonds_angstrom": {"Zr2": 2.042, "Zr17": 2.113, "Zr12": 2.219}, "bond_angles_degrees": [96, 109, 112], "iao_charge": -0.76, "O 1s shift, eV": {"HSE06": -0.03, "r²SCAN": -0.03, "PBEsol": -0.02}, "parts_of_PBEsol's_shift_eV": {"initial_state": -0.04, "final_state": 0.02}}, {"atom": "Zr2", "place": "1.0 Å into the amorphous ZrO₂ from interface 1", "bonds_angstrom": {"O48": 2.006, "O210": 2.042, "O226": 2.088, "O221": 2.144, "O247": 2.15, "O50": 2.317}, "iao_charge": 1.62, "Zr 3d shift, eV": {"HSE06": 0.06, "r²SCAN": 0.05, "PBEsol": 0.03}, "parts_of_PBEsol's_shift_eV": {"initial_state": -0.06, "final_state": 0.09}}, {"atom": "O242", "place": "1.0 Å into the amorphous Al₂O₃ from interface 1", "bonds_angstrom": {"Al162": 1.777, "Al134": 1.848, "Zr24": 2.059}, "bond_angles_degrees": [100, 111, 146], "iao_charge": -0.86, "O 1s shift, eV": {"HSE06": 0.86, "r²SCAN": 0.89, "PBEsol": 0.81}, "parts_of_PBEsol's_shift_eV": {"initial_state": 0.01, "final_state": 0.8}}], "with_the_defect": [{"charge": "+1", "net_spin_moment_mu_B": 0, "Fermi levels at which our DFT code's HSE06 has it lowest of the charges that stayed at the defect, in eV over the valence edge of amorphous ZrO₂ where that layer comes nearest, in a gap of 5.06 eV": [0.0, 3.76], "place": "at interface 1", "new_bonds_angstrom": {"O210–H251": 0.96}, "atoms_with_a_hole": [{"atom": "O210", "which": "bonded to the added H", "place": "0.5 Å into the amorphous ZrO₂ from interface 1", "bonds_angstrom": {"H251": 0.964, "Zr2": 2.211, "Zr17": 2.242, "Zr12": 2.398}, "iao_charge": -0.74, "O 1s shift, eV": {"HSE06": 2.66, "r²SCAN": 2.61, "PBEsol": 2.41}, "parts_of_PBEsol's_shift_eV": {"initial_state": 1.58, "final_state": 0.83}, "change_eV": {"HSE06": 2.68, "r²SCAN": 2.64, "PBEsol": 2.43}, "parts_of_PBEsol's_change_eV": {"initial_state": 1.61, "final_state": 0.82}, "size_check_eV": 0.02}, {"atom": "Zr2", "which": "2.8 Å from the defect's centre", "place": "1.1 Å into the amorphous ZrO₂ from interface 1", "bonds_angstrom": {"O48": 1.982, "O226": 2.036, "O247": 2.11, "O221": 2.153, "O210": 2.211, "O50": 2.232}, "iao_charge": 1.65, "Zr 3d shift, eV": {"HSE06": 0.55, "r²SCAN": 0.51, "PBEsol": 0.45}, "parts_of_PBEsol's_shift_eV": {"initial_state": 0.33, "final_state": 0.12}, "change_eV": {"HSE06": 0.49, "r²SCAN": 0.46, "PBEsol": 0.42}, "parts_of_PBEsol's_change_eV": {"initial_state": 0.4, "final_state": 0.02}, "size_check_eV": 0.02}, {"atom": "O242", "which": "2.9 Å from the defect's centre", "place": "1.0 Å into the amorphous Al₂O₃ from interface 1", "bonds_angstrom": {"Al162": 1.788, "Al134": 1.861, "Zr24": 2.059}, "bond_angles_degrees": [100, 110, 145], "iao_charge": -0.86, "O 1s shift, eV": {"HSE06": 1.07, "r²SCAN": 1.09, "PBEsol": 1.0}, "parts_of_PBEsol's_shift_eV": {"initial_state": 0.25, "final_state": 0.75}, "change_eV": {"HSE06": 0.21, "r²SCAN": 0.2, "PBEsol": 0.19}, "parts_of_PBEsol's_change_eV": {"initial_state": 0.24, "final_state": -0.05}, "size_check_eV": 0.01}], "near_atoms_angstrom": {"H251": [0.0, 0.0, 0.0], "O210": [-0.56, -0.61, -0.5], "O64": [1.47, 1.09, -1.28], "O196": [-0.06, 1.77, 1.75], "Al172": [-0.76, 0.18, 2.44], "Zr12": [0.06, 0.26, -2.65], "O81": [-2.21, 0.63, 1.35], "O48": [1.46, -1.31, -1.89], "O100": [-0.75, -1.63, 2.08], "Zr2": [0.25, -2.6, -1.01], "O242": [2.64, -0.73, 1.07], "Zr17": [-2.78, -0.86, -0.43], "O117": [-0.61, 2.83, -0.58], "Al148": [-1.58, 2.41, 0.88], "O93": [-2.03, 0.6, -2.26], "Zr24": [3.02, -0.19, -0.88], "O50": [-1.86, -2.31, -1.67]}, "PBEsol's initial-state changes of the near atoms' lines, with no hole, eV": {"O210 1s": 1.61, "O64 1s": 0.25, "O196 1s": 0.37, "Al172 2p": 0.21, "Zr12 3d": 0.27, "O81 1s": 0.34, "O48 1s": 0.28, "O100 1s": 0.25, "Zr2 3d": 0.4, "O242 1s": 0.24, "Zr17 3d": 0.31, "O117 1s": 0.14, "Al148 2p": 0.24, "O93 1s": 0.17, "Zr24 3d": 0.19, "O50 1s": 0.2}}, {"charge": "−1", "net_spin_moment_mu_B": 0, "Fermi levels at which our DFT code's HSE06 has it lowest of the charges that stayed at the defect, in eV over the valence edge of amorphous ZrO₂ where that layer comes nearest, in a gap of 5.06 eV": [3.77, 5.06], "place": "0.1 Å into the amorphous Al₂O₃ from interface 1", "new_bonds_angstrom": {"Zr2–H251": 1.97, "Zr24–H251": 1.98}, "broken_bonds_angstrom": {"Zr2–O50": 2.94}, "atoms_with_a_hole": [{"atom": "O210", "which": "2.3 Å from the defect's centre", "place": "0.8 Å into the amorphous ZrO₂ from interface 1", "bonds_angstrom": {"Zr2": 2.053, "Zr17": 2.065, "Zr12": 2.165}, "bond_angles_degrees": [98, 115, 120], "iao_charge": -0.75, "O 1s shift, eV": {"HSE06": -0.15, "r²SCAN": -0.14, "PBEsol": -0.11}, "parts_of_PBEsol's_shift_eV": {"initial_state": -0.18, "final_state": 0.07}, "change_eV": {"HSE06": -0.12, "r²SCAN": -0.11, "PBEsol": -0.09}, "parts_of_PBEsol's_change_eV": {"initial_state": -0.14, "final_state": 0.05}, "size_check_eV": 0.0}, {"atom": "Zr2", "which": "bonded to the added H", "place": "0.9 Å into the amorphous ZrO₂ from interface 1", "bonds_angstrom": {"O48": 1.966, "H251": 1.972, "O210": 2.053, "O247": 2.074, "O221": 2.168, "O226": 2.264}, "iao_charge": 1.54, "Zr 3d shift, eV": {"HSE06": -0.41, "r²SCAN": -0.38, "PBEsol": -0.37}, "parts_of_PBEsol's_shift_eV": {"initial_state": -0.43, "final_state": 0.06}, "change_eV": {"HSE06": -0.47, "r²SCAN": -0.43, "PBEsol": -0.4}, "parts_of_PBEsol's_change_eV": {"initial_state": -0.36, "final_state": -0.04}, "size_check_eV": -0.02}, {"atom": "O242", "which": "2.2 Å from the defect's centre", "place": "1.2 Å into the amorphous Al₂O₃ from interface 1", "bonds_angstrom": {"Al162": 1.749, "Al134": 1.813, "Zr24": 2.109}, "bond_angles_degrees": [97, 115, 137], "iao_charge": -0.87, "O 1s shift, eV": {"HSE06": 0.14, "r²SCAN": 0.18, "PBEsol": 0.17}, "parts_of_PBEsol's_shift_eV": {"initial_state": -0.64, "final_state": 0.81}, "change_eV": {"HSE06": -0.72, "r²SCAN": -0.71, "PBEsol": -0.64}, "parts_of_PBEsol's_change_eV": {"initial_state": -0.65, "final_state": 0.01}, "size_check_eV": 0.04}], "near_atoms_angstrom": {"H251": [0.0, 0.0, 0.0], "Zr2": [-0.93, -1.42, -1.0], "Zr24": [1.56, 0.76, -0.96], "O242": [1.91, 0.35, 1.08], "O210": [-2.1, 0.26, -0.94], "O48": [0.06, -0.35, -2.31], "O247": [0.64, -2.29, 0.04], "O64": [0.14, 2.1, -1.57], "Al134": [2.03, -1.45, 0.92], "O100": [-2.09, -0.58, 1.89], "O238": [2.72, -1.03, -0.73], "Al162": [1.31, 0.9, 2.62], "O96": [-0.41, 0.7, 3.11], "Al172": [-2.03, 1.25, 2.17], "Al152": [-0.71, -1.23, 2.91], "O191": [1.16, -1.45, 2.68], "Zr12": [-1.37, 1.19, -2.76]}, "PBEsol's initial-state changes of the near atoms' lines, with no hole, eV": {"Zr2 3d": -0.36, "Zr24 3d": -0.27, "O242 1s": -0.65, "O210 1s": -0.14, "O48 1s": -0.26, "O247 1s": -0.1, "O64 1s": -0.14, "Al134 2p": -0.36, "O100 1s": -0.09, "O238 1s": -0.25, "Al162 2p": -0.32, "O96 1s": -0.19, "Al172 2p": -0.11, "Al152 2p": -0.08, "O191 1s": -0.16, "Zr12 3d": -0.23}}], "agreement_of_the_functionals_on_the_changes": {"margin": 0.1, "all methods": {"on_each_atom's_sign": {"agree": 5, "disagree": 0, "too_close_to_tell": 1}, "on_each_pair's_order": {"agree": 15, "disagree": 0}}, "r²SCAN against HSE06": {"on_each_atom's_sign": {"agree": 6, "disagree": 0}, "on_each_pair's_order": {"agree": 15, "disagree": 0}, "mean_difference": -0.00333, "mean_absolute_difference_as_percent_of_the_mean_size": 3.0, "mean_absolute_difference_in_changes_between_atoms_as_percent_of_their_mean_size": 2.7}, "PBEsol against HSE06": {"on_each_atom's_sign": {"agree": 5, "disagree": 0, "too_close_to_tell": 1}, "on_each_pair's_order": {"agree": 15, "disagree": 0}, "mean_difference": -0.0267, "mean_absolute_difference_as_percent_of_the_mean_size": 11.1, "mean_absolute_difference_in_changes_between_atoms_as_percent_of_their_mean_size": 10.5}}, "median minutes for one hole on 32 CPUs, with each functional starting from the last one's orbitals": {"PBEsol": 2.9, "r²SCAN": 3.6, "HSE06": 24.9}, "run_times": ["single points of the ground state in VASP, in PBEsol, then r²SCAN, then HSE06, 3 runs (250 to 251 atoms): 2,434 to 3,823 s each on 32 vCPUs (AMD EPYC, Intel Xeon).", "single points with a core hole in VASP, in PBEsol, then r²SCAN, then HSE06, 18 runs (250 to 251 atoms): 1,366 to 3,270 s each on 32 vCPUs (AMD EPYC, Intel Xeon)."]}